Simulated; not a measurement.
{"material": "amorphous Be₂Pr₂O₅ on GaN", "family": "amorphous insulators on GaN and silicon carbide", "design": {"channel": "GaN", "host": "Pr", "guest": "Be", "share": 0.5, "nitrogen": 0}, "what": "one cell of amorphous Be₂Pr₂O₅", "formula": "Be24Pr24O60", "method": "Quenched from the melt with the learned potential PET-MAD, which also gave the vibrations, and relaxed with its cell in r²SCAN (our DFT code). The gap with vibrations is from one snapshot, so its difference from the gap at rest is noisy. A gap is at Γ. It passes over one filled level for every 20 anions, and up to as many empty ones that are spread over fewer than ten atoms. The optical permittivity is from r²SCAN in VASP.", "check_against_measurements": {"summary": "Barriers for holes were compared with 18 photoemission values from three groups, mostly of simple oxides on GaN. A change of insulator within one group's values was 0.63 eV off, against 1.03 eV for predicting no change, but among the metal oxides alone it was hardly better than predicting no change. Barriers for electrons failed the same check (1.6 eV off, no better than no change), and oxynitrides, the interface's own dipole and the other properties are unchecked.", "properties": {"barrier for holes": {"bar": "missed, with an error in a change of 0.63 eV, where 0.5 was allowed and predicting no change gives 1.03", "least_change_taken_as_resolved": "0.65 eV"}}, "failed": {"barrier for electrons": "an error in a change of 1.63 eV, against a bar of 0.50 and 1.60 for predicting no change"}}, "known_limit": "Against 12 measured cases on GaN and SiC, ten of this method's conduction edges were within about 0.8 eV, as often high as low. MgO's was about 3 eV too low, and that of an oxide of Al and Ti 1.5 eV too high. So a change in the barrier for electrons between insulators was no better than predicting none. Where our DFT code holds a lanthanide's 4f shell in the core, it uses pslibrary's PAW files with an added f projector. That projector was set by agreement with VASP, so a repeat in VASP isn't wholly independent.", "caveats": ["The learned potential treated Pr as La. DFT has Pr with its 4f shell in the core, so the edges leave out any 4f levels.", "By our own rule, a cell is partly crystallised if its cations' strongest Bragg peak is over half a perfect crystal's. Glassy ones have 0.15 to 0.4 of it, and some lie between.", "The hybrid's gaps of these glasses can miss those of real films by about 2 eV either way. Silica's is 9.9 eV against a measured 8.9 (Afanas'ev and Stesmans, 2000), and MgO's barriers on GaN are 2.3 eV for holes and 0.1 for electrons, against a measured 1.2 and 2.8 (Supardan and colleagues, 2019)."], "quench_ps": 14.7, "partly_crystallised": false, "density_g_cm3": 5.336, "optical_permittivity_zz": 3.699, "gap_ev": {"r2scan": 4.294, "hse06": 5.257, "dielectric_dependent_pbe0": 6.176, "dielectric_dependent_pbe0_with_vibrations": 5.95}, "cations": {"Be": {"anions_around": 3.458, "median_bond_angstrom": 1.596}, "Pr": {"anions_around": 6.917, "median_bond_angstrom": 2.46}}, "largest_force_left_ev_angstrom": 0.07, "structure_from_learned_potential": {"lattice_angstrom": [[11.287, 0.0, 0.0], [0.0, 11.287, 0.0], [0.0, 0.0, 11.287]], "sites_fractional": [["Be", 0.111, 0.9109, 0.0762], ["O", 0.4757, 0.1945, 0.898], ["O", 0.5053, 0.8969, 0.1461], ["Be", 0.4535, 0.8668, 0.4495], ["Pr", 0.2664, 0.5263, 0.4398], ["O", 0.6198, 0.3564, 0.8926], ["O", 0.2412, 0.936, 0.1032], ["Pr", 0.9671, 0.3724, 0.9582], ["O", 0.7471, 0.9701, 0.2176], ["O", 0.9139, 0.0555, 0.3693], ["O", 0.1486, 0.3307, 0.8181], ["O", 0.8939, 0.218, 0.5481], ["O", 0.8111, 0.7837, 0.3926], ["O", 0.5034, 0.2087, 0.4569], ["Pr", 0.2392, 0.5511, 0.7879], ["Be", 0.7129, 0.6748, 0.8759], ["Pr", 0.5929, 0.0643, 0.6004], ["O", 0.5901, 0.9187, 0.4312], ["Be", 0.4707, 0.3386, 0.8903], ["Be", 0.4083, 0.7205, 0.5972], ["O", 0.0781, 0.8253, 0.7465], ["Be", 0.5199, 0.6146, 0.4553], ["Be", 0.6135, 0.4633, 0.3888], ["Pr", 0.6436, 0.7704, 0.2568], ["Pr", 0.0712, 0.7486, 0.5473], ["Pr", 0.4969, 0.7901, 0.9432], ["O", 0.4276, 0.3543, 0.029], ["Pr", 0.1749, 0.0328, 0.3789], ["O", 0.1614, 0.1049, 0.7726], ["O", 0.8771, 0.6431, 0.2115], ["O", 0.7066, 0.1314, 0.8566], ["O", 0.8757, 0.6729, 0.5851], ["Be", 0.7852, 0.0475, 0.326], ["Be", 0.3358, 0.0146, 0.0474], ["O", 0.8776, 0.9306, 0.8557], ["Pr", 0.8048, 0.0377, 0.0166], ["O", 0.9043, 0.2456, 0.7921], ["O", 0.7963, 0.4661, 0.0813], ["O", 0.6539, 0.5983, 0.4004], ["Pr", 0.0864, 0.5975, 0.1708], ["Be", 0.7657, 0.904, 0.7834], ["O", 0.5802, 0.4051, 0.2565], ["Be", 0.8841, 0.5709, 0.6844], ["Be", 0.3715, 0.2368, 0.4235], ["Pr", 0.7621, 0.3009, 0.2044], ["Pr", 0.3316, 0.78, 0.2245], ["O", 0.2246, 0.4202, 0.606], ["Be", 0.6296, 0.2501, 0.4243], ["O", 0.6996, 0.3652, 0.4469], ["O", 0.4749, 0.4788, 0.43], ["Pr", 0.0264, 0.3605, 0.6399], ["Be", 0.438, 0.0773, 0.8483], ["Be", 0.7829, 0.3176, 0.5672], ["O", 0.501, 0.6712, 0.1216], ["Be", 0.6228, 0.2178, 0.9251], ["O", 0.4318, 0.8565, 0.5922], ["O", 0.0632, 0.5706, 0.415], ["O", 0.0558, 0.3937, 0.1624], ["O", 0.2729, 0.5698, 0.2332], ["O", 0.1128, 0.1991, 0.9983], ["O", 0.6997, 0.1511, 0.36], ["O", 0.3512, 0.3203, 0.3159], ["O", 0.9267, 0.2997, 0.3377], ["O", 0.6761, 0.8094, 0.8156], ["O", 0.2692, 0.1849, 0.4922], ["O", 0.0797, 0.5522, 0.963], ["O", 0.4143, 0.4083, 0.7847], ["O", 0.4532, 0.7259, 0.3933], ["O", 0.521, 0.6365, 0.5977], ["Pr", 0.9396, 0.8558, 0.2539], ["Pr", 0.9728, 0.7233, 0.8848], ["O", 0.3292, 0.7326, 0.843], ["Pr", 0.972, 0.0355, 0.6903], ["Pr", 0.6963, 0.7738, 0.5697], ["Pr", 0.5227, 0.0564, 0.2588], ["O", 0.0083, 0.0007, 0.0967], ["O", 0.5843, 0.6071, 0.8789], ["Pr", 0.6194, 0.4753, 0.7219], ["Pr", 0.2719, 0.9061, 0.7328], ["O", 0.9, 0.2058, 0.0875], ["O", 0.7659, 0.6948, 0.0117], ["O", 0.1085, 0.9608, 0.5568], ["O", 0.381, 0.1319, 0.1096], ["O", 0.3676, 0.9466, 0.3615], ["O", 0.1058, 0.1804, 0.2294], ["O", 0.4274, 0.0715, 0.7141], ["Be", 0.4597, 0.3999, 0.3177], ["Be", 0.0258, 0.2903, 0.247], ["O", 0.3847, 0.9789, 0.9212], ["O", 0.8367, 0.4464, 0.6129], ["Pr", 0.8615, 0.5517, 0.4099], ["O", 0.7649, 0.9554, 0.6546], ["Be", 0.9083, 0.1863, 0.4175], ["O", 0.1246, 0.821, 0.3362], ["Be", 0.7704, 0.2185, 0.7703], ["Be", 0.0382, 0.1377, 0.1039], ["Pr", 0.3105, 0.2496, 0.6847], ["Be", 0.137, 0.2007, 0.8666], ["O", 0.8017, 0.5986, 0.7954], ["O", 0.2734, 0.6781, 0.5977], ["O", 0.6167, 0.1913, 0.0737], ["O", 0.0268, 0.5567, 0.7169], ["Be", 0.8171, 0.6019, 0.0967], ["Pr", 0.5777, 0.4987, 0.0543], ["O", 0.0604, 0.7837, 0.071], ["Pr", 0.2503, 0.3087, 0.1283], ["Be", 0.4745, 0.2126, 0.0426], ["O", 0.6932, 0.2571, 0.6595]]}, "structure_after_r2scan": {"lattice_angstrom": [[11.038, 0.112, -0.257], [0.112, 11.078, 0.015], [-0.257, 0.015, 11.607]], "sites_fractional": [["Be", 0.1141, 0.9068, 0.0759], ["O", 0.4692, 0.1978, 0.8886], ["O", 0.4989, 0.9028, 0.158], ["Be", 0.4606, 0.874, 0.445], ["Pr", 0.262, 0.4978, 0.4639], ["O", 0.6151, 0.3605, 0.888], ["O", 0.2475, 0.9333, 0.0848], ["Pr", 0.9692, 0.3717, 0.9638], ["O", 0.7582, 0.9578, 0.218], ["O", 0.9239, 0.062, 0.3716], ["O", 0.1485, 0.3224, 0.8284], ["O", 0.8904, 0.23, 0.5448], ["O", 0.8548, 0.7733, 0.4086], ["O", 0.5186, 0.1891, 0.4595], ["Pr", 0.2315, 0.538, 0.8087], ["Be", 0.7101, 0.703, 0.8784], ["Pr", 0.5836, 0.0485, 0.6036], ["O", 0.6029, 0.9125, 0.4332], ["Be", 0.4669, 0.3432, 0.8799], ["Be", 0.4096, 0.7262, 0.5787], ["O", 0.0692, 0.8167, 0.7297], ["Be", 0.5212, 0.6165, 0.4486], ["Be", 0.6087, 0.4608, 0.3803], ["Pr", 0.6402, 0.7751, 0.2685], ["Pr", 0.0742, 0.7593, 0.5255], ["Pr", 0.4819, 0.794, 0.9599], ["O", 0.4156, 0.3619, 0.011], ["Pr", 0.1731, 0.052, 0.3919], ["O", 0.1584, 0.0962, 0.7805], ["O", 0.8802, 0.6384, 0.2099], ["O", 0.7011, 0.128, 0.8593], ["O", 0.9143, 0.6303, 0.5812], ["Be", 0.7951, 0.0465, 0.3187], ["Be", 0.3327, 0.0194, 0.0304], ["O", 0.8866, 0.9242, 0.8625], ["Pr", 0.7975, 0.0268, 0.0162], ["O", 0.9032, 0.2263, 0.7976], ["O", 0.7906, 0.4669, 0.0729], ["O", 0.6611, 0.5995, 0.4016], ["Pr", 0.1111, 0.5841, 0.1797], ["Be", 0.761, 0.9029, 0.7992], ["O", 0.5775, 0.4234, 0.2468], ["Be", 0.8669, 0.5722, 0.6971], ["Be", 0.3935, 0.2436, 0.4203], ["Pr", 0.7574, 0.3035, 0.1966], ["Pr", 0.3285, 0.8019, 0.2311], ["O", 0.1839, 0.4341, 0.6285], ["Be", 0.6393, 0.239, 0.4221], ["O", 0.6967, 0.3617, 0.4451], ["O", 0.4694, 0.4811, 0.4196], ["Pr", 0.9971, 0.3599, 0.6705], ["Be", 0.4367, 0.0767, 0.8399], ["Be", 0.7637, 0.319, 0.573], ["O", 0.5, 0.6746, 0.1299], ["Be", 0.6205, 0.2202, 0.9218], ["O", 0.43, 0.865, 0.5814], ["O", 0.0823, 0.5818, 0.3897], ["O", 0.0479, 0.3923, 0.1628], ["O", 0.3037, 0.4982, 0.2407], ["O", 0.108, 0.1939, 0.0025], ["O", 0.7044, 0.1534, 0.3384], ["O", 0.39, 0.2819, 0.2926], ["O", 0.9277, 0.3091, 0.3364], ["O", 0.6627, 0.8501, 0.8722], ["O", 0.278, 0.2418, 0.4881], ["O", 0.1187, 0.5352, 0.9826], ["O", 0.4058, 0.4118, 0.7731], ["O", 0.4569, 0.735, 0.3873], ["O", 0.5271, 0.6412, 0.5862], ["Pr", 0.948, 0.8467, 0.2456], ["Pr", 0.9876, 0.7231, 0.8918], ["O", 0.318, 0.7268, 0.8445], ["Pr", 0.9703, 0.0232, 0.6999], ["Pr", 0.7246, 0.7566, 0.5644], ["Pr", 0.5119, 0.0794, 0.2552], ["O", 0.0065, 0.9929, 0.0966], ["O", 0.5898, 0.6226, 0.889], ["Pr", 0.6089, 0.4953, 0.7294], ["Pr", 0.272, 0.8998, 0.7273], ["O", 0.8947, 0.2011, 0.0885], ["O", 0.807, 0.6917, 0.991], ["O", 0.1203, 0.9727, 0.5639], ["O", 0.3783, 0.135, 0.0909], ["O", 0.37, 0.9657, 0.3608], ["O", 0.1069, 0.1772, 0.2297], ["O", 0.4164, 0.0712, 0.7098], ["Be", 0.4326, 0.4264, 0.2885], ["Be", 0.0232, 0.2884, 0.2459], ["O", 0.3816, 0.9805, 0.9112], ["O", 0.7978, 0.446, 0.6408], ["Pr", 0.875, 0.5401, 0.4013], ["O", 0.7598, 0.9356, 0.6675], ["Be", 0.907, 0.1963, 0.4185], ["O", 0.1381, 0.846, 0.3354], ["Be", 0.7635, 0.2071, 0.7702], ["Be", 0.0337, 0.1337, 0.1041], ["Pr", 0.2945, 0.2484, 0.6905], ["Be", 0.1344, 0.1913, 0.875], ["O", 0.7693, 0.663, 0.754], ["O", 0.2754, 0.6797, 0.5769], ["O", 0.6127, 0.1977, 0.0672], ["O", 0.973, 0.5298, 0.7904], ["Be", 0.8265, 0.6005, 0.0899], ["Pr", 0.5702, 0.4977, 0.052], ["O", 0.0782, 0.7725, 0.0844], ["Pr", 0.2521, 0.3072, 0.1299], ["Be", 0.4675, 0.2173, 0.0277], ["O", 0.6881, 0.2365, 0.6555]]}, "run_times": ["r²SCAN and HSE06 on the channel's crystal in our DFT code (4 atoms): 11 s on 16 vCPUs (Intel Xeon).", "melt, quench and vibrations of the glass with PET-MAD, 6 runs (108 atoms): 1,600 to 2,698 s each on 4 vCPUs (AMD EPYC).", "r²SCAN relaxation of the glass in our DFT code, 6 runs (108 atoms): 219 to 462 s each on 16 vCPUs (Intel Xeon).", "levels of the glass in our DFT code, once with HSE06 and twice with dielectric-dependent PBE0, 6 runs (108 atoms): 269 to 442 s each on 16 vCPUs (Intel Xeon).", "melt and quench of the insulator on the channel with PET-MAD, 10 runs (294 atoms): 1,311 to 3,150 s each on 16 vCPUs (AMD EPYC).", "r²SCAN relaxation of the stack in our DFT code, 10 runs (384 atoms): 523 to 1,218 s each on 16 vCPUs (Intel Xeon)."]}